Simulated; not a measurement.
{"formula": "W2MoSe6", "space_group": "P-6m2", "property": "Bader charges", "method": {"name": "r²SCAN+rVV10, with Bader's analysis of the density", "program": "our DFT code", "known_error": "In our tests on over 100 crystals, our DFT code's and VASP's mean charges of an element differed by 0.01 e in the median, and by about 0.3 e at most, in perchlorates, where our DFT code's match a calculation with all the electrons."}, "notes": ["Sites are numbered by element in the order of the structure's list, and are given only where an element's atoms differ by 0.05 e or more.", "A Bader charge is not an oxidation state: in a salt it's usually smaller, and in an alloy it also counts how the atoms share the space.", "Our own script averages the atoms' charges, and gives any maximum of the density on a bond between two like atoms of a non-metal or metalloid to those atoms.", "The values leave out spin–orbit coupling.", "The remaining notes are on the crystal's structure and ground state.", "The gap in r²SCAN+rVV10 is typically 20 to 30% too narrow, by our tests."], "structure": {"cell": {"a": 3.301, "c": 20.302}, "sites": [["W", "2g", 0, 0, 0.3232], ["Mo", "1c", "1/3", "2/3", 0], ["Se", "2g", 0, 0, 0.0817], ["Se", "2h", "1/3", "2/3", 0.2412], ["Se", "2h", "1/3", "2/3", 0.4052]], "relaxed_in": "r²SCAN+rVV10", "starting_structure": "a calculated one from the Alexandria database"}, "values": {"mean_charges_e": {"W": 1.17, "Mo": 1.06, "Se": -0.57}, "charges_of_unlike_sites_e": {"Se1": -0.53, "Se2": -0.58, "Se3": -0.59}, "mean_basin_volumes_Å3": {"W": 14.2, "Mo": 13.8, "Se": 24.9}}, "ground_state": {"method": "r²SCAN+rVV10", "program": "our DFT code", "energy_above_hull_meV_per_atom": 11, "magnetic_order": "none"}, "notes_on_the_results": {"notes": ["The remaining notes are on the crystal's structure and ground state.", "The crystal lies 11 meV per atom above another structure of this formula, one from our own calculations in space group Cmcm."]}, "run_times": {"this_property": ["Our DFT code, r²SCAN+rVV10 single point with Bader charges (9 atoms, 242 k-points): 28 s on 4 vCPUs (AMD EPYC)."]}}